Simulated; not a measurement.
{"formula": "Sr2PtAl", "space_group": "Amm2", "property": "orbital make-up of the electronic states", "method": {"name": "r²SCAN, with Löwdin's projections of the states", "program": "our DFT code", "known_error": "In our tests on 61 crystals, our DFT code and VASP agreed within 0.05 eV on a centre and 1 point on a share nine times in ten, but another choice of orbitals often changes a share by 10 to 60% of itself, and typically moves a centre by 0.1 eV, or by 0.3 for an early metal's d and 0.7 for a metal's p."}, "notes": ["Our DFT code projects the states on free atoms' orbitals, made orthogonal by Löwdin's method, and our own script averages over energy, so counts and shares are approximate.", "A shell's centre is the mean energy of the middle 80% of its filled states, over all its element's atoms, and its marks are the means around their 10% and 90% points. Its count includes its share of the bonds, so a formally empty shell has one too.", "Energies are from the Fermi level, and states are counted down to −12 eV, or −17 for Al 3p. A shell may have gaps between its marks, so its centre is a mean and needn't be a level. Weight in a distant band can pull a mark far out, and the centre too.", "Densities of states are of both spins, and are converged to about 5%, except beside narrow peaks and in dips. Those at the Fermi level are averaged over about 0.1 eV, so beside a steep edge they take in its tail.", "The rest of the states lies in shells that aren't named, such as most elements' outer s, or in no orbital, as between the atoms. Most metals' empty p shells aren't projected on, so their neighbours' counts and shares take in part of that weight.", "The empty d shell of Sr is projected on for the shares, and not for the counts.", "The d shell of Sr is wide enough to take in part of the neighbours' states, so its weight at the Fermi level can be too high.", "These states are calculated without spin–orbit coupling, which would split Pt 5d."], "caution": "The crystal's structure or ground state is in some doubt; see the notes after the results.", "values": {"filled_shells": {"Pt 5d": {"electrons_per_atom": 9.4, "centre_eV": -3.21, "lower_mark_eV": -3.9, "upper_mark_eV": -2.4}, "Al 3p": {"electrons_per_atom": 2.8, "centre_eV": -2.0, "lower_mark_eV": -4.1, "upper_mark_eV": -0.3}}, "states_at_the_fermi_level_per_eV_per_atom": 0.61, "mean_states_per_eV_per_atom_in_ranges_from_the_fermi_level": {"−1.5 to 0 eV": 0.47, "−0.3 to 0 eV": 0.59, "0 to 0.3 eV": 0.65, "0 to 1.5 eV": 0.85}, "shares_at_the_fermi_level_percent": {"Sr 4d": 43, "Al 3p": 30, "Pt 5d": 9, "the rest": 18}, "states_at_the_fermi_level_per_eV_per_atom_of_its_element": {"Sr 4d": 0.53, "Pt 5d": 0.22, "Al 3p": 0.73}}, "structure": {"cell": {"a": 4.366, "b": 4.824, "c": 11.393}, "sites": [["Sr", "2a", 0, 0, 0], ["Sr", "2b", 0.5, 0, 0.2902], ["Pt", "2a", 0, 0, 0.6989], ["Al", "2b", 0.5, 0, 0.5995]], "relaxed_in": "r²SCAN", "starting_structure": "a calculated one from the Alexandria database"}, "ground_state": {"method": "r²SCAN", "program": "our DFT code", "energy_above_hull_meV_per_atom": 72, "magnetic_order": "none"}, "notes_on_the_results": {"notes": ["Within 1.5 eV of the Fermi level the density of states, per eV and atom and averaged over about 0.1 eV, is highest (1.20) at +1.40 eV. Within 1.5 eV of the Fermi level it is lowest (0.22) at the lower end of that range.", "The remaining notes are on the crystal's structure and ground state.", "Another structure of this formula, one from Alexandria in space group Cm, lies 50 meV per atom below the crystal."]}, "run_times": {"this_property": ["Our DFT code, r²SCAN single point with density of states, 2 runs (4 atoms, 8×8×8 k-mesh, 15×15×15 k-mesh for the density of states): 17 to 24 s each on 16 vCPUs (Intel Xeon).", "Of these, the runs added for the analysis of the shells (methods run: r²SCAN) used 6.4 vCPU-minutes.", "Of these, the runs added for the analysis of the Fermi level (methods run: r²SCAN) used 4.5 vCPU-minutes.", "A calculation may also rest on runs that weren't added for it."]}}